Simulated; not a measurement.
{"formula": "Sr2GaAlTe5", "space_group": "Cmc2_1", "property": "orbital make-up of the electronic states", "method": {"name": "r²SCAN+rVV10, with Löwdin's projections of the states", "program": "our DFT code", "known_error": "In our tests on 61 crystals, our DFT code and VASP agreed within 0.05 eV on a centre and 1 point on a share nine times in ten, but another choice of orbitals often changes a share by 10 to 60% of itself, and typically moves a centre by 0.1 eV, or by 0.3 for an early metal's d and 0.7 for a metal's p."}, "notes": ["Our DFT code projects the states on free atoms' orbitals, made orthogonal by Löwdin's method, and our own script averages over energy, so counts and shares are approximate.", "A shell's centre is the mean energy of the middle 80% of its filled states, over all its element's atoms, and its marks are the means around their 10% and 90% points. Its count includes its share of the bonds, so a formally empty shell has one too.", "Energies are from the valence-band top, and states are counted down to −17 eV. A shell may have gaps between its marks, so its centre is a mean and needn't be a level. Weight in a distant band can pull a mark far out, and the centre too.", "The shares of the highest filled and the lowest empty state are means over any states that are degenerate with them. Those within 0.3 eV can differ, since a flatter band nearby can outweigh that state.", "The rest of the states lies in shells that aren't named, such as most elements' outer s, or in no orbital, as between the atoms. Most metals' empty p shells aren't projected on, so their neighbours' counts and shares take in part of that weight.", "The empty d shell of Sr is projected on for the shares, and not for the counts.", "The d shell of Sr is wide enough to take in part of the neighbours' states, so its weight in the filled states can be too high.", "These states are calculated without spin–orbit coupling, which would split Te 5p.", "The remaining notes are on the crystal's structure and ground state.", "Without spin–orbit coupling, a narrow gap in r²SCAN+rVV10 of a compound of Sb, Te, Hg or Tl can be too wide as well as too narrow.", "With spin–orbit coupling a gap in r²SCAN+rVV10 is usually too narrow, so it needn't be nearer the real one than the gap without."], "values": {"filled_shells": {"Ga 4s": {"electrons_per_atom": 1.1, "centre_eV": -6.96, "lower_mark_eV": -11.7, "upper_mark_eV": -3.9}, "Ga 4p": {"electrons_per_atom": 1.9, "centre_eV": null, "lower_mark_eV": null, "upper_mark_eV": -1.4}, "Al 3p": {"electrons_per_atom": 1.8, "centre_eV": null, "lower_mark_eV": null, "upper_mark_eV": -1.7}, "Te 5s": {"electrons_per_atom": 1.7, "centre_eV": -10.69, "lower_mark_eV": -11.6, "upper_mark_eV": -7.6}, "Te 5p": {"electrons_per_atom": 4.7, "centre_eV": -2.06, "lower_mark_eV": -4.4, "upper_mark_eV": -0.7}}, "shares_within_0.3_eV_of_the_valence_band_top_percent": {"Te 5p": 88, "Sr 4d": 5, "Ga 4p": 2, "Al 3p": 1, "Te 5s": 1, "the rest": 2}, "shares_within_0.3_eV_of_the_conduction_band_bottom_percent": {"Te 5p": 29, "Ga 4s": 13, "Sr 4d": 10, "Al 3p": 7, "Te 5s": 4, "Ga 4p": 4, "the rest": 32}, "shares_of_the_highest_filled_state_percent": {"Te 5p": 93, "Sr 4d": 4, "Ga 4p": 1, "the rest": 2}, "shares_of_the_lowest_empty_state_percent": {"Te 5p": 32, "Ga 4s": 27, "Sr 4d": 8, "Te 5s": 6, "Al 3p": 6, "Ga 4p": 3, "the rest": 20}}, "structure": {"cell": {"a": 4.189, "b": 20.426, "c": 13.276}, "sites": [["Sr", "4a", 0, 0.1146, 0], ["Sr", "4a", 0, 0.1203, 0.3824], ["Ga", "4a", 0, 0.4341, 0.2291], ["Al", "4a", 0, 0.2294, 0.6568], ["Te", "4a", 0, 0.0417, 0.6167], ["Te", "4a", 0, 0.2806, 0.0164], ["Te", "4a", 0, 0.3105, 0.2937], ["Te", "4a", 0, 0.3558, 0.6886], ["Te", "4a", 0, 0.4943, 0.3995]], "relaxed_in": "r²SCAN+rVV10", "starting_structure": "a calculated one from the Alexandria database"}, "ground_state": {"method": "r²SCAN+rVV10", "program": "our DFT code", "energy_above_hull_meV_per_atom": 72, "magnetic_order": "none"}, "notes_on_the_results": {"notes": ["Part of Ga 4p lies far down, among the s bands, which pull its lower mark down to −10.9 eV, and can pull its centre too, which comes out at −4.76 eV, so neither is given as a value.", "Part of Al 3p lies far down, among the s bands, which pull its lower mark down to −11.0 eV, and can pull its centre too, which comes out at −4.92 eV, so neither is given as a value."]}, "run_times": {"this_property": ["Our DFT code, r²SCAN+rVV10 single point with density of states, 2 runs (18 atoms, 147 k-points, 980-point k-mesh for the density of states): 3.5 to 4.3 min each on 16 vCPUs (AMD EPYC).", "Of these, the runs added for the analysis of the shells (methods run: r²SCAN+rVV10) used 69 vCPU-minutes.", "Of these, the runs added for the analysis of the band edges (methods run: r²SCAN+rVV10) used 55 vCPU-minutes.", "A calculation may also rest on runs that weren't added for it."]}}